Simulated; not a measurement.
{"formula": "Li2ScPuTe4", "space_group": "P2/m", "property": "a calculation that gave no result", "of": {"calculation": "an absorption spectrum", "settings": {"gap": "HSE06", "wavelength": 589, "thickness": 500}}, "method": {"name": "an absorption spectrum, for the crystal as relaxed in r²SCAN+rVV10", "program": "dft"}, "notes": ["The remaining notes are on the crystal's structure and ground state.", "A partly filled 5f shell has several states in r²SCAN, and a calculation can end in one that is up to 0.1 eV per atom above the lowest, with another gap and another ranking of the magnetic orders.", "With moments on an open 5f shell, the gap in r²SCAN+rVV10 was typically one to two thirds of HSE06's in our tests, both without spin–orbit coupling, which may narrow them.", "r²SCAN+rVV10 can choose the wrong magnetic order, or give one to a crystal that really has none."], "caution": "The crystal's structure or ground state is in some doubt; see the notes after the results.", "structure": {"cell": {"a": 7.36, "b": 4.276, "c": 7.479, "beta": 109.43}, "sites": [["Li", "1a", 0, 0, 0], ["Li", "1f", 0, 0.5, 0.5], ["Sc", "1e", 0.5, 0.5, 0], ["Pu", "1g", 0.5, 0, 0.5], ["Te", "2m", 0.2533, 0, 0.7661], ["Te", "2n", 0.2448, 0.5, 0.2325]], "relaxed_in": "r²SCAN+rVV10", "starting_structure": "a calculated one from the Alexandria database"}, "ground_state": {"method": "r²SCAN+rVV10", "program": "dft", "energy_above_hull_meV_per_atom": 25, "magnetic_order": "antiferromagnetic"}, "notes_on_the_results": {"notes": ["It stopped with an error.", "The remaining notes are on the crystal's structure and ground state.", "The ground state's moments on plutonium are the spins alone, without the orbital moments that spin–orbit coupling brings. The real moments on plutonium, and their order, may be quite different, or they may vanish.", "In rougher runs, whose k-points may differ, another magnetic order lies only 2.0 meV per Pu above the one that is given, and has a gap in r²SCAN+rVV10 that is about 0.3 eV narrower."]}, "run_times": {"this_calculation": ["r²SCAN+rVV10 single point with independent-particle optics (16 atoms, 105 k-points, 1 k-point for the optics, 59 empty bands, spin-polarised): 12 min on 16 vCPUs (Intel Xeon).", "The DFT code, check of an input that wasn't run, unfinished: 1 s on 16 vCPUs (AMD EPYC).", "Together these used 3.1 vCPU-hours."]}}